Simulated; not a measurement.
{"formula": "PuTc2Ge2C", "space_group": "P4/mmm", "property": "electric field gradients and quadrupole couplings", "method": {"name": "r²SCAN", "program": "dft", "known_error": "In our tests on 74 crystals, none a known magnet or with a U, 83 quadrupole couplings lay typically 10% from the measured ones, but small ones can be far off, and in four salts with nearly degenerate d orbitals Fe's Mössbauer splittings were mostly 1.6 to 3 times too large."}, "notes": ["The gradients are for atoms at rest. Vzz is the tensor's principal value of largest size. A coupling is the size of eQVzz/h, for the isotope's tabulated quadrupole moment Q (Stone, IAEA, INDC(NDS)-0833, 2021).", "Spin–orbit coupling is left out, which can move the gradients at and beside Pu. In our tests it moved some heavy elements' by next to nothing, and Bi's in Bi₂Se₃ by over half.", "The gradients are those of the magnetic state, whose order, uneven filling of the orbitals or slight distortion can give a site a gradient or an asymmetry that the structure's symmetry forbids. Where it makes a site's atoms differ, the largest is given. An NQR line leaves out the hyperfine field of that order, which would split it.", "The remaining notes are on the crystal's structure and ground state.", "A partly filled 5f shell has several states in r²SCAN, and a calculation can end in one that is up to 0.1 eV per atom above the lowest, with another gap and another ranking of the magnetic orders. In our tests, r²SCAN's volumes for metals with moments on plutonium ran from 6% too small to 10% too large.", "The ground state's moments on plutonium are the spins alone, without the orbital moments that spin–orbit coupling brings. The real moments on plutonium, and their order, may be quite different, and in many such metals they vanish.", "DFT can miss strong correlation in the 5f bands of plutonium, so the real states at the Fermi level may be quite different.", "r²SCAN can give a metal moments that are too large, or that the real one lacks, and can choose the wrong order."], "caution": "Some of these results are doubtful; see the notes after them.", "structure": {"cell": {"a": 4.154, "c": 5.439}, "sites": [["Pu", "1a", 0, 0, 0], ["Tc", "2e", 0, 0.5, 0.5], ["Ge", "2h", 0.5, 0.5, 0.2217], ["C", "1b", 0, 0, 0.5]], "relaxed_in": "r²SCAN", "starting_structure": "a calculated one from the Alexandria database"}, "values": {"sites": {"Pu": {"Vzz_1e21_V_per_m2": null}, "Tc": {"Vzz_1e21_V_per_m2": -9.57, "asymmetry": 0.49, "isotope": "99Tc", "quadrupole_coupling_size_MHz": 29.9, "highest_NQR_line_MHz": 4.88}, "Ge": {"Vzz_1e21_V_per_m2": 4.98, "asymmetry": 0.0, "Vzz_axis": "along c (towards a neighbouring Ge)", "isotope": "73Ge", "quadrupole_coupling_size_MHz": 23.6, "highest_NQR_line_MHz": 3.93}, "C": {"Vzz_1e21_V_per_m2": 2.6, "asymmetry": 0.0}}}, "ground_state": {"method": "r²SCAN", "program": "dft", "energy_above_hull_meV_per_atom": 8, "magnetic_order": "ferromagnetic", "kind_of_order_is_decided_in_this_method": false}, "notes_on_the_results": {"notes": ["In 10²¹ V/m², Vzz comes out as −24.3 (asymmetry 0.00) at Pu. That isn't given as a value, since the f shell may be partly filled, and this calculation can't be relied on for which of its orbitals are filled.", "By Löwdin's projections, Ge's p orbital along the axis of Vzz holds 0.85 electrons, and the two across it 0.98 each on average. These counts move charge from anions to cations, so they compare only between sites with like neighbours, and to about 0.03 electron. In our tests an imbalance of under 0.2 electron followed the gradient poorly.", "At Tc and C, a coarser mesh of k-points may change the gradient by up to a quarter, or by 0.04 × 10²¹ V/m² where it is small.", "The remaining notes are on the crystal's structure and ground state.", "The magnetic order is undecided, since the lowest states are too close to rank with confidence.", "Spin–orbit coupling takes the ground state's density of states at the Fermi level from 1.06 to 0.85 per eV per atom. So large a change may come from a sharp peak, and is then unreliable."]}, "run_times": {"this_property": ["r²SCAN single point with electric field gradients, 2 runs (6 atoms, spin-polarised): 22 s (1,936 k-points) and 76 s (4,000 k-points) on 16 vCPUs (Intel Xeon).", "r²SCAN single point (6 atoms, 864 k-points, spin-polarised): 50 s on 4 vCPUs (Intel Xeon).", "Together these used 29 vCPU-minutes."]}}